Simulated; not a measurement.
{"formula": "YIr6Ge4", "space_group": "P-6m2", "property": "Mössbauer parameters", "of": {"nucleus": "193Ir"}, "method": {"name": "r²SCAN", "program": "dft", "known_error": "These runs use's own PAW data, which differ from the ground state's."}, "notes": ["Spin–orbit coupling is left out, which can move the gradients at and beside Ir. In our tests it moved some heavy elements' by next to nothing, and Bi's in Bi₂Se₃ by over half."], "structure": {"cell": {"a": 7.162, "c": 3.876}, "sites": [["Y", "1a", 0, 0, 0], ["Ir", "3j", 0.5339, 0.4661, 0], ["Ir", "3k", 0.1985, 0.8015, 0.5], ["Ge", "1c", "1/3", "2/3", 0], ["Ge", "3k", 0.806, 0.194, 0.5]], "relaxed_in": "r²SCAN", "starting_structure": "a guess, made by putting other elements into another crystal's structure, and relaxing or resizing it with learned potentials"}, "values": {"sites": {"Ir1": {"isomer_shift_mm_per_s": -1.16, "quadrupole_splitting_mm_per_s": 2.26, "Vzz_1e21_V_per_m2": 14.2, "asymmetry": 0.45, "Vzz_axis": "at right angles to c"}, "Ir2": {"isomer_shift_mm_per_s": -0.88, "quadrupole_splitting_mm_per_s": 1.4, "Vzz_1e21_V_per_m2": 8.52, "asymmetry": 0.64, "Vzz_axis": "along c"}}, "mean_isomer_shift_mm_per_s": -1.02}, "ground_state": {"method": "r²SCAN", "program": "dft", "energy_above_hull_meV_per_atom": 3, "magnetic_order": "none"}, "notes_on_the_results": {"notes": ["The parameters are for atoms at rest. Velocities are for the γ ray of 73 keV. The splitting has the sign of eQVzz, for the ground level's tabulated quadrupole moment Q of +751 mb (Stone, IAEA, INDC(NDS)-0833, 2021). A site's number counts its element's sites in the structure's order.", "By Löwdin's projections in the DFT code, Ir1's d orbitals hold 8.06 electrons, and dxy + dx²−y² − (dxz + dyz)/2 − dz² is +0.06, with z along the axis of Vzz; Ir2's d orbitals hold 8.13 electrons, and dxy + dx²−y² − (dxz + dyz)/2 − dz² is −0.08, with z along the axis of Vzz. These counts move charge from anions to cations, so they compare only between sites with like neighbours, and to about 0.03 electron. A positive imbalance makes Vzz more positive, but uneven p orbitals, which aren't counted, often outweigh it.", "The isomer shift is against Ir metal, from the density at the nucleus by a straight line that is fitted to the measured shifts of 7 sites. So few sites make the known error itself unsure, and five of them are complex ions, which we calculated in salts of our own choice."]}, "run_times": {"this_property": ["r²SCAN single point with electric field gradients (11 atoms, 1,296 k-points): 93 s on 4 vCPUs (Intel Xeon).", "r²SCAN single point with electric field gradients on a coarser k-mesh as a check (11 atoms, 637 k-points): 46 s on 4 vCPUs (Intel Xeon).", "r²SCAN single point (11 atoms, 637 k-points): 44 s on 4 vCPUs (AMD EPYC).", "Together these used 12 vCPU-minutes."]}}